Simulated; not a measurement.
{"formula": "Ba11Nb6S28", "space_group": "P1", "property": "refractive index and optical absorption", "method": {"name": "r²SCAN+rVV10 by independent particles, moved to HSE06's gap, without excitons, local fields, phonons or spin–orbit coupling", "program": "dft", "known_error": "In our tests on 54 crystals with direct gaps over 1.2 eV, it missed the refractive index measured below the gap by 3% on average, while Abbe numbers were about a quarter too high, and absorption near the edge was often only half the measured."}, "notes": ["The onsets share the error of HSE06's gap. In our tests on 150 semiconductors to which it gave 1 to 4 eV, HSE06 missed the measured gap by 0.3 eV on average, and was up to about 1 eV too narrow in ionic ones."], "caution": "Some of these results are doubtful; see the notes after them.", "structure": {"cell": {"a": 6.812, "b": 12.003, "c": 14.406, "alpha": 97.83, "beta": 100.73, "gamma": 90.82}, "sites": [["Ba", "1a", 0, 0, 0], ["Ba", "1a", 0.0969, 0.6539, 0.0177], ["Ba", "1a", 0.1412, 0.3847, 0.2222], ["Ba", "1a", 0.2425, 0.7427, 0.4054], ["Ba", "1a", 0.3408, 0.4448, 0.609], ["Ba", "1a", 0.418, 0.8092, 0.8014], ["Ba", "1a", 0.512, 0.2163, -0.0015], ["Ba", "1a", 0.6646, 0.8635, 0.2193], ["Ba", "1a", 0.7283, 0.2413, 0.4026], ["Ba", "1a", 0.8513, 0.9389, 0.6201], ["Ba", "1a", 0.9383, 0.3017, 0.7953], ["Nb", "1a", 0.1758, 0.047, 0.2643], ["Nb", "1a", 0.2649, 0.1038, 0.4984], ["Nb", "1a", 0.4151, 0.1164, 0.7305], ["Nb", "1a", 0.6663, 0.5441, 0.2847], ["Nb", "1a", 0.8167, 0.6101, 0.5193], ["Nb", "1a", 0.9018, 0.61, 0.7556], ["S", "1a", 0.1091, 0.6959, 0.6115], ["S", "1a", 0.0833, 0.1897, 0.6085], ["S", "1a", 0.1351, 0.8702, 0.1751], ["S", "1a", 0.1788, 0.3902, 0.0038], ["S", "1a", 0.1881, 0.0657, 0.8214], ["S", "1a", 0.2223, 0.5575, 0.8105], ["S", "1a", 0.2328, 0.2428, 0.3971], ["S", "1a", 0.3454, 0.9464, 0.6067], ["S", "1a", 0.345, 0.1362, 0.1724], ["S", "1a", 0.3941, 0.6281, 0.2104], ["S", "1a", 0.4528, 0.3074, 0.7922], ["S", "1a", 0.4641, 0.9961, 0.3825], ["S", "1a", 0.498, 0.4989, 0.4166], ["S", "1a", 0.5123, 0.9337, 0.0161], ["S", "1a", 0.5867, 0.1775, 0.5947], ["S", "1a", 0.6177, 0.687, 0.6362], ["S", "1a", 0.6391, 0.3682, 0.2031], ["S", "1a", 0.5671, 0.7596, 0.0046], ["S", "1a", 0.7369, 0.5426, 0.8579], ["S", "1a", 0.6951, 0.0545, 0.8178], ["S", "1a", 0.7344, 0.7481, 0.4193], ["S", "1a", 0.8348, 0.449, 0.6222], ["S", "1a", 0.8597, 0.1148, 0.2108], ["S", "1a", 0.9642, 0.2682, 0.0129], ["S", "1a", 0.9129, 0.6278, 0.2196], ["S", "1a", 0.9496, 0.8016, 0.831], ["S", "1a", 0.9826, 0.4918, 0.4129], ["S", "1a", 0.9939, 0.9854, 0.4049]], "relaxed_in": "r²SCAN+rVV10", "starting_structure": "a calculated one from the Materials Project"}, "values": {"refractive_index_at_long_wavelengths": 2.77, "electronic_permittivity": 7.67, "refractive_index_at_589_nm": 3.38, "refractive_index_at_589_nm_by_polarisation": {"at 22° from c": 3.29, "at 44° from a": 3.43, "at 28° from b": 3.43}, "birefringence_at_long_wavelengths": 0.02, "birefringence_at_589_nm": 0.143, "abbe_number": null, "onset_of_direct_absorption_at_1_per_μm_eV": 1.63, "onset_above_band_gap_eV": 0.38, "onset_of_direct_absorption_at_10_per_μm_eV": 2.22, "direct_absorption_at_589_nm_per_μm": 7.2, "efficiency_of_an_ideal_solar_cell_0.5_μm_thick_by_direct_absorption_percent": 24.1}, "ground_state": {"method": "r²SCAN+rVV10", "program": "dft", "energy_above_hull_meV_per_atom": 0, "magnetic_order": "none"}, "notes_on_the_results": {"notes": ["Every transition is moved up by 0.49 eV, which makes the least direct gap 1.34 eV, as in HSE06. The band gap in HSE06 is 1.25 eV, and without phonons nothing is absorbed between the two.", "The transition across r²SCAN+rVV10's least direct gap, at Γ, is weak: its Kane energy 2|p|²/m is 0.02 eV, as a mean over polarisations. The first transition at that point whose mean Kane energy is 1 eV or more lies 1.01 eV higher.", "Some polarisation reaches 1 per μm at 1.47 eV, and at 1.70 eV all of them do, a spread of 0.23 eV. The first polarisation lies at 21° from a and the last at 35° from c, 86° apart. In between, the strongest absorption falls back to 0.89 per μm, at 1.54 eV.", "Up to 8 eV, the mean ε₂, smoothed by 0.1 eV, has peaks of 8.4 at 2.8 eV, 6.9 at 5.2 eV and 7.0 at 6.6 eV.", "Light of 589 nm lies above the direct gap, so the index there is the real part of a complex one, which we haven't tested and which can change fast with the wavelength. The mean index rises by 0.1490 from 656 to 486 nm, for an Abbe number of 16.0, which doesn't count, since the crystal absorbs at or near those wavelengths.", "Sunlight (AM1.5G) offers 37.4 mA/cm² above the band gap of 1.25 eV, of which a film 500 nm thick on a mirror, with no reflection at its front, absorbs 27.5 by direct transitions. With only the radiative loss of a perfect absorber with that gap, a film's efficiency would be 24.1%.", "The remaining notes are on the crystal's structure and ground state.", "The crystal's relaxation moved far from the starting structure.", "At its size, the gap in r²SCAN+rVV10 is typically 20 to 40% too narrow, by our tests, and can be under half the real one."]}, "run_times": {"this_property": ["HSE06 single point with band energies (45 atoms, 4 k-points, bands at 6 k-points): 2.4 min on 32 vCPUs (Intel Xeon).", "HSE06 single point (45 atoms, 4 k-points): 44 s on 32 vCPUs (Intel Xeon).", "r²SCAN+rVV10 single point with independent-particle optics (45 atoms, 36 k-points, 18-point k-mesh for the optics, 469 bands, k·p interpolation between the k-points): 7.0 min on 16 vCPUs (Intel Xeon).", "r²SCAN+rVV10 single point with independent-particle optics (45 atoms, 36 k-points, 1 k-point for the optics, 152 empty bands): 3.3 min on 16 vCPUs (Intel Xeon).", "Together these used 4.4 vCPU-hours."]}}